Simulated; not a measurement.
{"series": "Wurtzites, in a cell of 48 formula units, as a film at -3% strain", "what_changes": "the host", "about": "These values are gathered from the members' own records, and the series may have further members that aren't given here. A pair of members is compared in the methods that have both. The methods disagree on it if two put it in opposite orders, each by more than any stated margin, and it's otherwise too close to tell if one is within that margin. Signs are counted likewise. A percentage is null where the mean size is within the margin. Agreement between methods doesn't show that they're right.", "quantities": [{"quantity": "the wurtzite phase's gap, in eV", "methods_and_checks": ["DFT, from structures that the learned potential PET-MAD proposed. Each semilocal functional has its own relaxations, and any other method is a single point on those of r²SCAN+rVV10. A film is a bulk cell, strained from its own composition's stress-free wurtzite phase. The gap counts a defect's level. The nearest checks against measurements follow. The HSE06 gap, against AlScN, AlBN, AlYN and ZnMgO films: 12% off on 13 values (mark 10%); the changes are 39% off; 7 of 8 go the right way. This missed our marks."], "members": [{"member": "AlN", "r²SCAN+rVV10": 5.31, "r²SCAN": 5.32, "PBEsol": 4.49, "LDA": 4.72, "HSE06": 6.08, "G₀W₀@r²SCAN": 6.89}, {"member": "GaN", "r²SCAN+rVV10": 2.44, "r²SCAN": 2.45, "PBEsol": 1.95, "LDA": 2.18, "HSE06": 3.37, "G₀W₀@r²SCAN": 3.74}, {"member": "ZnO", "r²SCAN+rVV10": 1.17, "r²SCAN": 1.21, "PBEsol": 0.67, "LDA": 0.77, "HSE06": 2.52, "G₀W₀@r²SCAN": 3.05}], "agreement": {"margin": 0.03, "all methods": {"on_each_member's_sign": {"agree": 3, "disagree": 0}, "on_each_pair's_order": {"agree": 3, "disagree": 0}}, "r²SCAN against r²SCAN+rVV10": {"on_each_member's_sign": {"agree": 3, "disagree": 0}, "on_each_pair's_order": {"agree": 3, "disagree": 0}, "mean_difference": 0.02, "mean_absolute_difference_as_percent_of_the_mean_size": 0.7, "mean_absolute_difference_in_changes_between_members_as_percent_of_their_mean_size": 0.7}, "PBEsol against r²SCAN+rVV10": {"on_each_member's_sign": {"agree": 3, "disagree": 0}, "on_each_pair's_order": {"agree": 3, "disagree": 0}, "mean_difference": -0.603, "mean_absolute_difference_as_percent_of_the_mean_size": 20.3, "mean_absolute_difference_in_changes_between_members_as_percent_of_their_mean_size": 8.0}, "LDA against r²SCAN+rVV10": {"on_each_member's_sign": {"agree": 3, "disagree": 0}, "on_each_pair's_order": {"agree": 3, "disagree": 0}, "mean_difference": -0.417, "mean_absolute_difference_as_percent_of_the_mean_size": 14.0, "mean_absolute_difference_in_changes_between_members_as_percent_of_their_mean_size": 8.0}, "HSE06 against r²SCAN+rVV10": {"on_each_member's_sign": {"agree": 3, "disagree": 0}, "on_each_pair's_order": {"agree": 3, "disagree": 0}, "mean_difference": 1.02, "mean_absolute_difference_as_percent_of_the_mean_size": 34.2, "mean_absolute_difference_in_changes_between_members_as_percent_of_their_mean_size": 14.0}, "G₀W₀@r²SCAN against r²SCAN+rVV10": {"on_each_member's_sign": {"agree": 3, "disagree": 0}, "on_each_pair's_order": {"agree": 3, "disagree": 0}, "mean_difference": 1.59, "mean_absolute_difference_as_percent_of_the_mean_size": 53.4, "mean_absolute_difference_in_changes_between_members_as_percent_of_their_mean_size": 14.0}}}, {"quantity": "the barrier to uniform reversal by the layered hexagonal structure, in meV per formula unit", "methods_and_checks": ["DFT, from structures that the learned potential PET-MAD proposed. Each semilocal functional has its own relaxations, and any other method is a single point on those of r²SCAN+rVV10. A film is a bulk cell, strained from its own composition's stress-free wurtzite phase. A barrier is its top over the starting state, so it leaves out the larger climb from any lower structure on the way. Barriers have no measured values. The nearest checks against measurements follow, for r²SCAN+rVV10. The steepest slope of a uniform reversal's energy against its polarisation, in stress-free cells, against alloy films' coercive fields: 4.0 times as large on 9 values (mark 50%). This missed our marks. In clamped AlScN it's 6 times. Films switch by nuclei and moving walls. That slope's relative changes, against those of coercive fields: the changes are 39% off; 12 of 14 go the right way. This met our marks."], "members": [{"member": "AlN", "r²SCAN+rVV10": 707.7, "r²SCAN": 707.1, "PBEsol": 664.0, "LDA": 685.1, "HSE06": 700.5, "RPA@r²SCAN": 699.9}, {"member": "GaN", "note": "Its own record lists a doubt. The single point of the top of the route by the layered hexagonal structure gave no value in RPA.", "r²SCAN+rVV10": 720.8, "r²SCAN": 693.8, "PBEsol": 677.0, "LDA": 717.5, "HSE06": 696.8}, {"member": "ZnO", "r²SCAN+rVV10": 469.0, "r²SCAN": 450.0, "PBEsol": 442.9, "LDA": 490.4, "HSE06": 489.0, "RPA@r²SCAN": 501.1}], "agreement": {"margin": 2.0, "all methods": {"on_each_member's_sign": {"agree": 3, "disagree": 0}, "on_each_pair's_order": {"agree": 2, "disagree": 1}}, "r²SCAN against r²SCAN+rVV10": {"on_each_member's_sign": {"agree": 3, "disagree": 0}, "on_each_pair's_order": {"agree": 2, "disagree": 1}, "mean_difference": -15.5, "mean_absolute_difference_as_percent_of_the_mean_size": 2.5, "mean_absolute_difference_in_changes_between_members_as_percent_of_their_mean_size": 10.5}, "PBEsol against r²SCAN+rVV10": {"on_each_member's_sign": {"agree": 3, "disagree": 0}, "on_each_pair's_order": {"agree": 3, "disagree": 0}, "mean_difference": -37.9, "mean_absolute_difference_as_percent_of_the_mean_size": 6.0, "mean_absolute_difference_in_changes_between_members_as_percent_of_their_mean_size": 7.0}, "LDA against r²SCAN+rVV10": {"on_each_member's_sign": {"agree": 3, "disagree": 0}, "on_each_pair's_order": {"agree": 3, "disagree": 0}, "mean_difference": -1.5, "mean_absolute_difference_as_percent_of_the_mean_size": 2.5, "mean_absolute_difference_in_changes_between_members_as_percent_of_their_mean_size": 17.5}, "HSE06 against r²SCAN+rVV10": {"on_each_member's_sign": {"agree": 3, "disagree": 0}, "on_each_pair's_order": {"agree": 2, "disagree": 1}, "mean_difference": -3.73, "mean_absolute_difference_as_percent_of_the_mean_size": 2.7, "mean_absolute_difference_in_changes_between_members_as_percent_of_their_mean_size": 17.5}, "RPA@r²SCAN against r²SCAN+rVV10": {"on_each_member's_sign": {"agree": 2, "disagree": 0}, "on_each_pair's_order": {"agree": 1, "disagree": 0}, "mean_difference": 12.1, "mean_absolute_difference_as_percent_of_the_mean_size": 3.4, "mean_absolute_difference_in_changes_between_members_as_percent_of_their_mean_size": 16.7}}}, {"quantity": "the barrier on the lowest free path found, in meV per formula unit", "methods_and_checks": ["DFT, from structures that the learned potential PET-MAD proposed. Each semilocal functional has its own relaxations, and any other method is a single point on those of r²SCAN+rVV10. A film is a bulk cell, strained from its own composition's stress-free wurtzite phase. A barrier is its top over the starting state, so it leaves out the larger climb from any lower structure on the way. On a free path the rows of atoms needn't reverse in step, so its barrier depends on the cell's size. The main method is r²SCAN+rVV10. The other methods have only the saddle that is highest in the main one. Barriers have no measured values. The nearest checks against measurements follow, for r²SCAN+rVV10. The steepest slope of a uniform reversal's energy against its polarisation, in stress-free cells, against alloy films' coercive fields: 4.0 times as large on 9 values (mark 50%). This missed our marks. In clamped AlScN it's 6 times. Films switch by nuclei and moving walls. That slope's relative changes, against those of coercive fields: the changes are 39% off; 12 of 14 go the right way. This met our marks."], "members": [{"member": "AlN", "r²SCAN+rVV10": 110.5, "r²SCAN": 105.8, "PBEsol": 108.6, "LDA": 113.0, "HSE06": 106.9}, {"member": "GaN", "r²SCAN+rVV10": 148.2, "r²SCAN": 140.0, "PBEsol": 139.1, "LDA": 149.0, "HSE06": 137.2}, {"member": "ZnO", "r²SCAN+rVV10": 85.6, "r²SCAN": 77.6, "PBEsol": 74.5, "LDA": 84.5, "HSE06": 71.0}], "agreement": {"margin": 2.0, "all methods": {"on_each_member's_sign": {"agree": 3, "disagree": 0}, "on_each_pair's_order": {"agree": 3, "disagree": 0}}, "r²SCAN against r²SCAN+rVV10": {"on_each_member's_sign": {"agree": 3, "disagree": 0}, "on_each_pair's_order": {"agree": 3, "disagree": 0}, "mean_difference": -6.97, "mean_absolute_difference_as_percent_of_the_mean_size": 6.1, "mean_absolute_difference_in_changes_between_members_as_percent_of_their_mean_size": 5.6}, "PBEsol against r²SCAN+rVV10": {"on_each_member's_sign": {"agree": 3, "disagree": 0}, "on_each_pair's_order": {"agree": 3, "disagree": 0}, "mean_difference": -7.37, "mean_absolute_difference_as_percent_of_the_mean_size": 6.4, "mean_absolute_difference_in_changes_between_members_as_percent_of_their_mean_size": 14.7}, "LDA against r²SCAN+rVV10": {"on_each_member's_sign": {"agree": 3, "disagree": 0}, "on_each_pair's_order": {"agree": 3, "disagree": 0}, "mean_difference": 0.733, "mean_absolute_difference_as_percent_of_the_mean_size": 1.3, "mean_absolute_difference_in_changes_between_members_as_percent_of_their_mean_size": 5.8}, "HSE06 against r²SCAN+rVV10": {"on_each_member's_sign": {"agree": 3, "disagree": 0}, "on_each_pair's_order": {"agree": 3, "disagree": 0}, "mean_difference": -9.73, "mean_absolute_difference_as_percent_of_the_mean_size": 8.5, "mean_absolute_difference_in_changes_between_members_as_percent_of_their_mean_size": 17.6}}}, {"quantity": "the polarisation that reverses by the layered hexagonal structure, in μC/cm²", "methods_and_checks": ["DFT, from structures that the learned potential PET-MAD proposed. Each semilocal functional has its own relaxations, and any other method is a single point on those of r²SCAN+rVV10. A film is a bulk cell, strained from its own composition's stress-free wurtzite phase. The nearest checks against measurements follow, for r²SCAN+rVV10. The polarisation, against the remanent one of AlScN, AlBN, AlYN, AlGdN, GaScN and ZnMgO films: 7% off on 15 values (mark 10%); the changes are 37% off; 6 of 6 go the right way. This met our marks."], "members": [{"member": "AlN", "r²SCAN+rVV10": 149.8, "r²SCAN": 149.4, "PBEsol": 149.0, "LDA": 151.7}, {"member": "GaN", "r²SCAN+rVV10": 147.3, "r²SCAN": 146.3, "PBEsol": 146.5, "LDA": 150.0}, {"member": "ZnO", "r²SCAN+rVV10": 99.2, "r²SCAN": 98.1, "PBEsol": 99.0, "LDA": 102.2}], "agreement": {"margin": 0.3, "all methods": {"on_each_member's_sign": {"agree": 3, "disagree": 0}, "on_each_pair's_order": {"agree": 3, "disagree": 0}}, "r²SCAN against r²SCAN+rVV10": {"on_each_member's_sign": {"agree": 3, "disagree": 0}, "on_each_pair's_order": {"agree": 3, "disagree": 0}, "mean_difference": -0.833, "mean_absolute_difference_as_percent_of_the_mean_size": 0.6, "mean_absolute_difference_in_changes_between_members_as_percent_of_their_mean_size": 1.4}, "PBEsol against r²SCAN+rVV10": {"on_each_member's_sign": {"agree": 3, "disagree": 0}, "on_each_pair's_order": {"agree": 3, "disagree": 0}, "mean_difference": -0.6, "mean_absolute_difference_as_percent_of_the_mean_size": 0.5, "mean_absolute_difference_in_changes_between_members_as_percent_of_their_mean_size": 1.2}, "LDA against r²SCAN+rVV10": {"on_each_member's_sign": {"agree": 3, "disagree": 0}, "on_each_pair's_order": {"agree": 3, "disagree": 0}, "mean_difference": 2.53, "mean_absolute_difference_as_percent_of_the_mean_size": 1.9, "mean_absolute_difference_in_changes_between_members_as_percent_of_their_mean_size": 2.2}}}]}